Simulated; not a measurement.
{"formula": "C4H4N4O2Zn", "space_group": "P2_1/c", "property": "relaxed structure and formation energy", "method": {"name": "r²SCAN+rVV10", "program": "dft", "known_error": "On molecular and organic crystals with hydrogen in our tests, none with a Hubbard U, it put 14 formation energies 0.1 eV per atom below their measured enthalpies, and made volumes 5% too small, on average. Its competing phases and elements may have used any of our builds. Put on one zero, their energies agreed within 0.13 meV per atom in nine of ten, but about one magnetic run in fifty ended in another state."}, "notes": ["The hull is built from a list of measured and predicted phases of these elements, in the same method. Most of those were relaxed by a learned potential and then loosely by DFT, which in a few left the potential's cell as it was.", "The formation energy leaves out zero-point energy, which matters with so much hydrogen.", "An organic compound can lie far above the hull and still keep, since its bonds change only over high barriers.", "The groups are judged by their atoms' distances, and leave out bonds to metals.", "A label such as C1 counts that element's sites, in the structure's order.", "The formation energy is relative to hcp Zn, graphite, O₂ molecules, N₂ molecules and H₂ molecules.", "Our list of phases has no other structure of this formula, so none was compared.", "The gap in r²SCAN+rVV10 is typically 20 to 30% too narrow, by our tests."], "caution": "Some of these results are doubtful; see the notes after them.", "structure": {"cell": {"a": 6.6, "b": 10.367, "c": 8.742, "beta": 100.56}, "sites": [["Zn", "4e", 0.2321, 0.2462, 0.2786], ["C", "4e", 0.0238, 0.5153, 0.7754], ["C", "4e", 0.1745, 0.5742, 0.9024], ["C", "4e", 0.3583, 0.6276, 0.8385], ["C", "4e", 0.4756, 0.1804, 0.5371], ["O", "4e", 0.3114, 0.2259, 0.5716], ["O", "4e", 0.4945, 0.1747, 0.3959], ["N", "4e", 0.0287, 0.1048, 0.2223], ["N", "4e", 0.132, 0.0779, 0.812], ["N", "4e", 0.1283, 0.6145, 0.4015], ["N", "4e", 0.224, 0.506, 0.4217], ["H", "4e", 0.1022, 0.6527, 0.956], ["H", "4e", 0.2252, 0.5027, 0.9926], ["H", "4e", 0.3103, 0.7039, 0.7534], ["H", "4e", 0.428, 0.5527, 0.7762]], "relaxed_in": "r²SCAN+rVV10", "before_relaxation": {"source": "a measured one from the Crystallography Open Database", "space_group": "P2_1/c", "cell": {"a": 6.822, "b": 10.44, "c": 8.87, "beta": 101.4}, "sites": [["Zn", "4e", 0.2316, 0.2432, 0.277], ["C", "4e", 0.0355, 0.5218, 0.7776], ["C", "4e", 0.1863, 0.5811, 0.9009], ["C", "4e", 0.3642, 0.6321, 0.8368], ["C", "4e", 0.4701, 0.1837, 0.5416], ["O", "4e", 0.3125, 0.2274, 0.5753], ["O", "4e", 0.4859, 0.1787, 0.4017], ["N", "4e", 0.0375, 0.0981, 0.2272], ["N", "4e", 0.1209, 0.0835, 0.8047], ["N", "4e", 0.124, 0.6089, 0.392], ["N", "4e", 0.2181, 0.5016, 0.4102], ["H", "4e", 0.1254, 0.651, 0.9472], ["H", "4e", 0.2331, 0.5181, 0.9802], ["H", "4e", 0.3177, 0.6994, 0.7631], ["H", "4e", 0.4165, 0.5634, 0.7825]]}}, "values": {"formation_energy_eV_per_atom": -0.333, "energy_above_hull_meV_per_atom": 202, "cohesive_energy_eV_per_atom": 4.78, "band_gap_eV": 5.26, "gap_is_direct": false, "least_direct_gap_eV": 5.3, "density_g_per_cm3": 2.32, "volume_Å3_per_atom": 9.8, "magnetic_order": "none", "covalent_groups_of_non_metals_per_formula_unit": {"C4H4N4O2": 1}, "dimensions_of_bonding": 3, "is_polar": false, "nearest_neighbours_Å": {"C–H": 1.09, "C–O": 1.26, "N–N": 1.29, "C–N": 1.33, "Zn–N": 1.98}, "neighbours": {"Zn": "2 N at 1.98 and 1.99 Å and 3 O (2 at 1.99 and 1 at 2.53 Å)", "C1": "2 N at 1.33 Å (109° apart) and 1 C at 1.48 Å", "C2 and C3": "2 H at 1.09 to 1.10 Å (106 to 107° apart) and 2 C at 1.48 to 1.53 Å (C–C–C 110 to 113°)", "C4": "2 O at 1.26 and 1.27 Å (119° apart) and 1 C at 1.50 Å", "O1": "1 C at 1.27 Å and 2 Zn at 1.99 and 2.53 Å", "O2": "1 C at 1.26 Å and 1 Zn at 1.99 Å (C–O–Zn 105°)", "N1 and N2": "1 C at 1.33 Å, 1 N at 1.35 to 1.36 Å (C–N–N 106 to 107°) and 1 Zn at 1.98 to 1.99 Å", "N3 and N4": "2 N at 1.29 to 1.36 Å (109° apart)", "H1, H2, H3 and H4": "1 C at 1.09 to 1.10 Å"}, "shortest_distances_of_other_pairs_Å": {"Zn–C": 2.61}, "lowest_mixture_of_other_formulas": [{"formula": "C3H6N6", "space_group": "P2_1/c", "share_of_atoms": 0.667, "formation_energy_eV_per_atom": -0.23}, {"formula": "ZnCO3", "space_group": "R-3c", "share_of_atoms": 0.167, "formation_energy_eV_per_atom": -1.623, "structure_is_from": "the Materials Project"}, {"formula": "C", "share_of_atoms": 0.1}, {"formula": "ZnO", "space_group": "P6_3mc", "share_of_atoms": 0.067, "formation_energy_eV_per_atom": -1.665, "structure_is_from": "the Materials Project"}], "energy_above_that_mixture_meV_per_atom": 202}, "measured": ["Measured at an unlisted temperature: a = 6.822 Å, b = 10.440 Å, c = 8.870 Å and β = 101.40° (Wu et al., CrystEngComm, 2011; COD 7206600). The relaxed volume is 5.0% smaller. In the measured cell, the relaxed fractional coordinates put every atom but H within 0.12 Å of its measured place, and every H within 0.21 Å. A measured place of H is often rough, above all where it was found with X-rays, which hardly see H and put it too near the atom that it is bonded to.", "Measured: volume 10.32 Å³/atom (293 K, diffraction)."], "notes_on_the_results": {"notes": ["DFT reaches this structure both by itself and after a learned potential has taken the relaxation's first steps. No distortion of lower symmetry was looked for, except any that an order of spins or orbitals brings, so the crystal may be unstable against one.", "Its volume ends 5% smaller than in the measured structure from which it began.", "Through its 3 O and 2 N, Zn shares corners with 2 Zn (Zn–O–Zn 150°). That count leaves out C.", "The relaxed crystal is itself among the listed phases, and the Materials Project or the COD lists a sample in its space group.", "No moments survive from a start with parallel spins.", "The band gap is indirect, from the zone-boundary point k = (0.5, 0, 0) to a point near k = (0.53, 0.06, −0.39). At their nearest, the two edges' k-points lie 0.28 Å⁻¹ apart. The least direct gap lies at the zone-boundary point k = (0.5, 0, 0). Here k is in the reciprocal axes of the conventional cell."]}, "run_times": {"relaxation_and_ground_state": ["The learned potential PET-MAD, first guess at the structure, which DFT may not use (60 atoms): 25 s on 4 vCPUs (AMD EPYC).", "r²SCAN+rVV10 single point, 3 runs (60 atoms): from 13 s (20 k-points, spin-polarised) to 17 s (72 k-points) on 16 vCPUs (AMD EPYC), summing to 45 s.", "r²SCAN+rVV10 relaxation, 3 runs (60 atoms): from 9 s (20 k-points, 2 steps) to 39 s (20 k-points, 12 steps) on 16 vCPUs (AMD EPYC), summing to 67 s.", "r²SCAN+rVV10 single point with band energies, 2 runs (60 atoms, 20 k-points): 12 s (bands at 15 k-points) and 32 s (bands at 76 k-points) on 16 vCPUs (AMD EPYC).", "Together these used 43 vCPU-minutes."]}}